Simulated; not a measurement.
{"material": "amorphous Zn₆₄Mg₃₀Sn₆ oxide", "family": "amorphous oxide semiconductors", "design": {"base": "Zn", "second": "Mg", "second_percent": 30, "third": "Sn", "third_percent": 6, "fourth": null, "fourth_percent": 0}, "nominal_atomic_percent": {"Mg": 14.56, "O": 51.46, "Sn": 2.91, "Zn": 31.07}, "method": "One cell of this glass, which learned potentials quenched from the melt and DFT then relaxed. One cell's values scatter about the glass's. Springs kept the hot anions from pairing. So fast a quench leaves more disorder than a real glass has, and the composition may really crystallise or unmix. VASP then calculated the cells in r²SCAN+rVV10 at one k-point, without spin. A cell counts as relaxed if no force is over 0.15 eV/Å. A learned potential proposes how the ions follow a strain or a field, and directions in which it slides are pinned. That can leave one cell's modulus a fifth too high. The moduli are Voigt's averages, an upper bound. Neighbours are counted within 1.32 times the cation's usual distance to its three nearest anions, and their means are over the cations. The mean bond length averages each kind of bond's median. The formation energy is from the elements' crystals and molecules, whose runs had their own cutoff and k-meshes, with no correction. The electrons' responses are plain r²SCAN's. ε∞ is from our DFT code, by perturbation theory on a 3×3×3 mesh, with the cells as VASP had relaxed them. The ions' part of κ is VASP's, with Born charges from a finite field at one k-point. The spectrum is VASP's, of independent electrons on a 3×3×3 mesh, with the empty bands raised by HSE06's shift. Tauc's line is fitted where α is 30,000 to 200,000 per cm, and no gap is given where it ends well below the cells' lowest transitions. The index is at 633 nm, from our DFT code's ε∞, with that spectrum's dispersion.", "check_against_measurements": {"summary": "Against measurements on dense films and bulk glasses of oxides and oxynitrides, this method's mean error, and its root-mean-square error in a change, were: density 1% low and 5% (45 cases); Young's modulus 18% low and 21% (29 cases); index 1% high and 3% (34 cases); dielectric constant κ 3% low and 37% (76 cases); Tauc gap 13% low and 23% (31 cases, and 1 with no value). Over amorphous materials of all sorts, they were 1% high and 2% for 50 bond lengths, and 1% high and 13% for 53 coordination numbers. No formation energy or thermal conductivity was compared. Those cases had ε∞ from VASP's finite field at one k-point, so the index and κ with our DFT code's ε∞ haven't been compared with measurements.", "properties": {"density": {"bar": "met", "least_change_taken_as_resolved": "12%"}, "Young's modulus": {"bar": "missed, with an error in a change of 21% (23% among films), against a bar of 11% and 64% for predicting no change", "least_change_taken_as_resolved": "26%"}, "refractive index": {"bar": "missed, with an error in a change of 4.1% among films, against a bar of 3.5% and 19% for predicting no change", "least_change_taken_as_resolved": "7%"}, "dielectric constant κ": {"bar": "missed, with an error in a change of 37% (45% among films), against a bar of 15% and 90% for predicting no change", "least_change_taken_as_resolved": "57%"}, "mean bond length": {"bar": "missed, with an error in a change of 2.7% among films, against a bar of 2% and 22% for predicting no change", "least_change_taken_as_resolved": "4%"}, "mean coordination number": {"bar": "missed, with an error in a change of 13% (15% among films), against a bar of 10% and 69% for predicting no change", "least_change_taken_as_resolved": "17%"}}}, "atoms_in_the_cell": {"Mg": 15, "O": 52, "Sn": 3, "Zn": 31}, "density_g_per_cm3": 4.943, "youngs_modulus_gpa": 110.379, "mean_coordination": 4.286, "mean_bond_length_angstrom": 1.995, "formation_energy_ev_per_atom": -1.966, "static_dielectric_constant": 11.665, "refractive_index": 1.993, "bulk_modulus_gpa": 116.385, "shear_modulus_gpa": 41.127, "electronic_dielectric_constant": 3.795, "hse06_gap_between_levels_at_gamma_ev": 2.795, "failures": [], "structure_from_the_learned_potential": {"cubic_cell_side_angstrom": 10.648, "positions_angstrom": {"Mg": [[0.281, 1.905, 0.329], [2.857, 9.873, 10.539], [1.943, 2.963, 6.256], [0.886, 6.618, 3.916], [2.756, 7.465, 8.822], [8.166, 4.035, 10.614], [8.358, 0.709, 10.411], [5.356, 2.765, 9.279], [8.687, 9.53, 7.741], [6.37, 9.865, 5.448], [6.891, 5.187, 4.773], [2.743, 2.252, 9.101], [3.345, 6.794, 1.52], [8.993, 6.939, 5.633], [7.531, 4.683, 7.69]], "O": [[6.279, 3.183, 7.459], [7.098, 8.817, 9.321], [7.748, 6.786, 4.048], [6.002, 5.844, 8.09], [6.188, 4.108, 10.59], [2.768, 9.498, 5.646], [5.356, 0.928, 5.018], [0.618, 4.387, 6.692], [5.338, 8.692, 6.81], [3.672, 4.149, 8.894], [7.236, 10.624, 7.036], [2.965, 3.629, 2.947], [9.03, 2.374, 0.395], [0.391, 2.532, 2.163], [5.194, 6.024, 5.318], [1.221, 0.207, 0.366], [3.119, 6.709, 7.032], [7.896, 9.84, 4.077], [4.074, 6.974, 10.272], [9.609, 0.138, 8.998], [2.81, 0.632, 2.886], [5.033, 8.791, 4.088], [3.908, 2.007, 0.056], [0.555, 2.186, 5.129], [8.419, 4.966, 5.931], [2.282, 8.435, 1.241], [5.97, 1.056, 2.197], [9.284, 2.589, 7.195], [2.113, 9.292, 8.789], [5.908, 3.85, 3.712], [1.107, 6.311, 8.873], [0.283, 7.367, 5.581], [4.708, 9.912, 10.178], [4.919, 5.954, 2.409], [8.187, 4.59, 1.865], [4.304, 1.155, 7.988], [8.619, 7.563, 7.412], [10.504, 4.887, 3.828], [6.713, 1.291, 9.568], [10.015, 7.997, 10.262], [0.284, 10.168, 3.649], [1.058, 3.176, 9.729], [10.009, 10.212, 6.313], [1.724, 5.628, 1.113], [3.699, 3.722, 5.805], [10.291, 7.448, 2.578], [8.534, 2.3, 4.181], [1.754, 1.509, 7.552], [8.684, 10.138, 1.271], [8.93, 4.922, 9.066], [6.687, 8.26, 1.473], [2.833, 6.552, 4.099]], "Sn": [[4.005, 7.764, 5.549], [4.07, 4.848, 4.05], [9.813, 3.61, 5.376]], "Zn": [[9.169, 0.483, 4.837], [6.181, 4.537, 1.829], [1.203, 6.222, 6.871], [1.124, 1.41, 3.532], [5.753, 10.382, 8.443], [9.073, 2.801, 2.31], [5.556, 8.251, 10.541], [10.406, 3.781, 8.441], [0.655, 7.278, 0.863], [6.485, 1.987, 3.819], [3.948, 10.501, 4.177], [1.472, 9.928, 2.122], [9.024, 5.995, 2.778], [5.448, 0.8, 0.398], [0.352, 9.657, 9.683], [6.964, 10.077, 2.336], [2.006, 4.87, 9.916], [6.133, 7.435, 3.128], [0.8, 9.28, 5.43], [9.753, 6.694, 8.818], [6.631, 7.614, 7.817], [7.569, 1.733, 7.643], [8.26, 8.516, 0.231], [2.864, 10.513, 7.42], [4.374, 5.069, 7.184], [9.405, 9.178, 2.851], [4.922, 2.176, 6.419], [1.18, 4.242, 2.361], [3.539, 2.134, 1.882], [5.08, 5.436, 9.781], [10.563, 1.038, 7.47]]}}, "structure_relaxed_by_dft": {"cubic_cell_side_angstrom": 10.634, "positions_angstrom": {"Mg": [[0.295, 1.914, 0.347], [2.855, 9.888, 10.533], [1.938, 2.961, 6.259], [0.887, 6.619, 3.903], [2.748, 7.462, 8.818], [8.15, 4.034, 10.602], [8.361, 0.715, 10.397], [5.342, 2.746, 9.255], [8.675, 9.516, 7.72], [6.357, 9.856, 5.435], [6.885, 5.19, 4.758], [2.739, 2.255, 9.095], [3.344, 6.783, 1.51], [8.987, 6.93, 5.619], [7.521, 4.679, 7.674]], "O": [[6.274, 3.18, 7.444], [7.093, 8.797, 9.3], [7.745, 6.789, 4.04], [5.996, 5.83, 8.088], [6.175, 4.08, 10.575], [2.769, 9.484, 5.637], [5.341, 0.922, 5.015], [0.619, 4.383, 6.691], [5.339, 8.683, 6.803], [3.667, 4.131, 8.876], [7.228, 10.61, 7.013], [2.985, 3.601, 2.936], [9.027, 2.38, 0.389], [0.385, 2.527, 2.177], [5.19, 6.012, 5.321], [1.199, 0.2, 0.373], [3.123, 6.708, 7.036], [7.862, 9.853, 4.066], [4.059, 6.949, 10.252], [9.582, 0.127, 8.983], [2.797, 0.609, 2.871], [5.033, 8.78, 4.086], [3.901, 1.978, 0.047], [0.557, 2.183, 5.131], [8.407, 4.968, 5.921], [2.295, 8.428, 1.23], [5.843, 1.059, 2.215], [9.275, 2.59, 7.184], [2.113, 9.289, 8.782], [5.905, 3.845, 3.711], [1.106, 6.312, 8.869], [0.284, 7.357, 5.571], [4.699, 9.887, 10.133], [4.907, 5.945, 2.405], [8.172, 4.593, 1.86], [4.305, 1.163, 7.98], [8.613, 7.553, 7.394], [10.496, 4.888, 3.827], [6.719, 1.289, 9.552], [9.989, 7.982, 10.255], [0.27, 10.156, 3.65], [1.063, 3.171, 9.724], [9.993, 10.198, 6.307], [1.729, 5.621, 1.121], [3.681, 3.718, 5.795], [10.285, 7.455, 2.569], [8.517, 2.302, 4.175], [1.752, 1.509, 7.551], [8.634, 10.148, 1.284], [8.914, 4.912, 9.051], [6.661, 8.257, 1.46], [2.825, 6.537, 4.108]], "Sn": [[4.001, 7.752, 5.544], [4.064, 4.835, 4.044], [9.804, 3.611, 5.367]], "Zn": [[9.165, 0.493, 4.83], [6.166, 4.523, 1.824], [1.216, 6.216, 6.858], [1.147, 1.414, 3.539], [5.744, 10.351, 8.408], [9.065, 2.807, 2.312], [5.54, 8.223, 10.5], [10.398, 3.775, 8.438], [0.66, 7.27, 0.849], [6.477, 1.981, 3.827], [3.944, 10.486, 4.155], [1.446, 9.897, 2.124], [9.023, 5.998, 2.761], [5.457, 0.781, 0.371], [0.35, 9.638, 9.663], [6.907, 10.083, 2.333], [2.011, 4.864, 9.907], [6.127, 7.426, 3.116], [0.801, 9.272, 5.433], [9.74, 6.687, 8.801], [6.63, 7.592, 7.803], [7.57, 1.729, 7.636], [8.244, 8.513, 0.238], [2.871, 10.505, 7.407], [4.373, 5.064, 7.172], [9.367, 9.172, 2.856], [4.915, 2.181, 6.404], [1.198, 4.225, 2.364], [3.624, 2.098, 1.907], [5.066, 5.41, 9.774], [10.549, 1.036, 7.47]]}}, "run_times": ["r²SCAN response to a field in our DFT code, 4 runs (99 to 103 atoms): 25 to 33 s each on one H100."]}